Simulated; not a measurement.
{"material": "amorphous Hf₅₇Zr₄₃ oxide", "family": "amorphous high-κ oxides", "design": {"base": "Hf", "second": "Zr", "second_percent": 43, "third": null, "third_percent": 0, "fourth": null, "fourth_percent": 0, "nitrogen": 0}, "nominal_atomic_percent": {"Hf": 19.0, "O": 66.67, "Zr": 14.33}, "method": "One cell of this glass, which learned potentials quenched from the melt and DFT then relaxed. One cell's values scatter about the glass's. Springs kept the hot anions from pairing. So fast a quench leaves more disorder than a real glass has, and the composition may really crystallise or unmix. VASP then calculated the cells in r²SCAN+rVV10 at one k-point, without spin. A cell counts as relaxed if no force is over 0.15 eV/Å. A learned potential proposes how the ions follow a strain or a field, and directions in which it slides are pinned. That can leave one cell's modulus a fifth too high. The moduli are Voigt's averages, an upper bound. Neighbours are counted within 1.32 times the cation's usual distance to its three nearest anions, and their means are over the cations. The mean bond length averages each kind of bond's median. The formation energy is from the elements' crystals and molecules, whose runs had their own cutoff and k-meshes, with no correction. The electrons' responses are plain r²SCAN's. The spectrum is of independent electrons on a finer mesh, with the empty bands raised by HSE06's shift. Tauc's line is fitted where α is 30,000 to 200,000 per cm, and no gap is given where it ends well below the cells' lowest transitions. The index is at 633 nm, from ε∞ in a finite field, with that spectrum's dispersion.", "check_against_measurements": {"summary": "Against measurements on dense films and bulk glasses of oxides and oxynitrides, this method's mean error, and its root-mean-square error in a change, were: density 1% low and 5% (45 cases); Young's modulus 18% low and 21% (29 cases); index 1% high and 3% (34 cases); dielectric constant κ 3% low and 37% (76 cases); Tauc gap 13% low and 23% (31 cases, and 1 with no value). Over amorphous materials of all sorts, they were 1% high and 2% for 50 bond lengths, and 1% high and 13% for 53 coordination numbers. No formation energy or thermal conductivity was compared.", "properties": {"density": {"bar": "met", "least_change_taken_as_resolved": "12%"}, "Young's modulus": {"bar": "missed, with an error in a change of 21% (23% among films), against a bar of 11% and 64% for predicting no change", "least_change_taken_as_resolved": "26%"}, "refractive index": {"bar": "missed, with an error in a change of 4.1% among films, against a bar of 3.5% and 19% for predicting no change", "least_change_taken_as_resolved": "7%"}, "dielectric constant κ": {"bar": "missed, with an error in a change of 37% (45% among films), against a bar of 15% and 90% for predicting no change", "least_change_taken_as_resolved": "57%"}, "Tauc gap": {"bar": "missed, with an error in a change of 23%, against a bar of 9% and 39% for predicting no change", "least_change_taken_as_resolved": "26%"}, "mean bond length": {"bar": "missed, with an error in a change of 2.7% among films, against a bar of 2% and 22% for predicting no change", "least_change_taken_as_resolved": "4%"}, "mean coordination number": {"bar": "missed, with an error in a change of 13% (15% among films), against a bar of 10% and 69% for predicting no change", "least_change_taken_as_resolved": "17%"}}}, "known_limit": "In the comparison with measurements, five of nine films with much La or Zr had a calculated κ of 1.6 to 1.8 times the measured one, though two of LaLuO₃ had a third too little. So a rise in κ that comes from adding either may not be real.", "atoms_in_the_cell": {"Hf": 19, "O": 66, "Zr": 14}, "density_g_per_cm3": 7.9, "youngs_modulus_gpa": 150.062, "mean_coordination": 6.606, "mean_bond_length_angstrom": 2.119, "formation_energy_ev_per_atom": -3.705, "static_dielectric_constant": 20.023, "refractive_index": 2.148, "tauc_gap_ev": 5.288, "bulk_modulus_gpa": 126.645, "shear_modulus_gpa": 57.604, "electronic_dielectric_constant": 4.471, "hse06_gap_between_levels_at_gamma_ev": 5.225, "failures": [], "structure_from_the_learned_potential": {"cubic_cell_side_angstrom": 10.645, "positions_angstrom": {"Hf": [[7.975, 8.32, 7.816], [9.489, 10.036, 5.179], [5.43, 2.883, 7.145], [7.672, 5.145, 8.748], [10.611, 10.425, 9.076], [7.736, 4.491, 5.086], [4.597, 3.409, 10.264], [2.365, 8.512, 4.707], [10.216, 1.511, 1.739], [0.216, 3.56, 9.671], [3.557, 6.289, 1.881], [4.85, 1.092, 1.783], [6.33, 7.029, 3.095], [2.317, 1.788, 7.807], [5.587, 0.003, 8.517], [7.432, 1.991, 10.514], [5.47, 10.205, 5.164], [10.321, 6.963, 9.914], [0.076, 6.692, 6.566]], "O": [[4.026, 5.63, 5.786], [4.655, 4.374, 8.425], [0.052, 10.515, 0.524], [6.73, 8.86, 1.667], [6.714, 6.75, 7.847], [6.621, 6.121, 5.054], [3.885, 6.873, 8.037], [5.987, 0.42, 10.602], [1.335, 5.075, 6.177], [10.551, 5.754, 2.571], [9.552, 5.318, 5.323], [3.575, 7.559, 3.428], [5.409, 6.809, 1.169], [3.111, 7.764, 0.494], [9.317, 8.788, 9.256], [5.944, 2.676, 1.159], [0.068, 3.361, 2.599], [4.364, 1.854, 8.789], [3.486, 10.365, 4.338], [3.851, 2.356, 3.084], [3.466, 1.998, 0.586], [6.359, 9.305, 7.06], [1.261, 8.593, 2.524], [6.847, 8.95, 9.626], [7.565, 0.26, 5.303], [1.24, 6.465, 8.421], [9.29, 6.479, 8.149], [3.881, 8.682, 6.174], [3.503, 3.169, 6.467], [0.272, 5.237, 0.112], [9.673, 0.969, 3.698], [8.131, 6.35, 2.723], [4.938, 0.815, 6.681], [0.962, 2.419, 0.406], [8.02, 3.635, 3.192], [8.817, 8.948, 3.674], [9.502, 10.623, 7.232], [0.836, 9.939, 4.705], [5.924, 8.373, 4.565], [6.981, 1.652, 8.21], [8.466, 5.817, 10.528], [9.119, 3.013, 0.506], [7.085, 4.152, 7.035], [8.167, 0.853, 1.644], [5.934, 0.641, 3.444], [1.099, 8.632, 9.844], [8.67, 2.603, 5.579], [1.36, 1.443, 6.196], [4.221, 9.361, 9.179], [2.004, 3.627, 8.707], [3.338, 4.564, 0.664], [5.051, 5.315, 3.126], [5.857, 3.167, 5.044], [1.414, 8.261, 6.656], [0.772, 7.039, 4.556], [6.653, 3.77, 9.8], [1.932, 3.095, 4.264], [9.233, 8.209, 6.222], [3.914, 9.983, 1.366], [1.958, 10.536, 8.476], [1.528, 0.955, 2.364], [0.18, 1.785, 8.504], [9.62, 8.038, 0.979], [9.174, 3.707, 8.5], [2.449, 5.0, 3.045], [8.72, 0.585, 9.756]], "Zr": [[7.723, 1.618, 3.773], [2.563, 8.37, 8.307], [8.222, 9.557, 0.488], [10.074, 7.67, 2.948], [1.978, 1.023, 4.371], [0.675, 4.732, 4.206], [5.272, 7.157, 6.323], [1.927, 9.515, 1.008], [2.231, 3.109, 1.9], [8.866, 1.937, 7.411], [5.121, 8.645, 0.324], [4.063, 4.025, 4.4], [9.068, 4.798, 1.654], [2.912, 5.132, 7.538]]}}, "structure_relaxed_by_dft": {"cubic_cell_side_angstrom": 10.636, "positions_angstrom": {"Hf": [[7.969, 8.314, 7.821], [9.475, 10.039, 5.175], [5.436, 2.878, 7.135], [7.654, 5.141, 8.74], [10.597, 10.419, 9.068], [7.731, 4.492, 5.067], [4.577, 3.402, 10.248], [2.37, 8.505, 4.707], [10.205, 1.512, 1.741], [0.223, 3.553, 9.667], [3.553, 6.284, 1.874], [4.833, 1.091, 1.779], [6.319, 7.032, 3.091], [2.326, 1.782, 7.805], [5.594, 0.006, 8.511], [7.423, 1.991, 10.502], [5.471, 10.2, 5.161], [10.323, 6.959, 9.902], [0.067, 6.688, 6.562]], "O": [[4.011, 5.629, 5.776], [4.663, 4.37, 8.405], [0.013, 10.498, 0.529], [6.736, 8.843, 1.665], [6.701, 6.743, 7.835], [6.601, 6.114, 5.046], [3.882, 6.863, 8.027], [5.971, 0.414, 10.6], [1.317, 5.061, 6.183], [10.542, 5.745, 2.567], [9.535, 5.332, 5.312], [3.578, 7.54, 3.433], [5.407, 6.804, 1.167], [3.116, 7.759, 0.484], [9.323, 8.776, 9.253], [5.921, 2.673, 1.149], [0.076, 3.357, 2.59], [4.359, 1.847, 8.78], [3.481, 10.353, 4.329], [3.844, 2.357, 3.078], [3.451, 1.987, 0.578], [6.36, 9.302, 7.049], [1.27, 8.573, 2.526], [6.86, 8.961, 9.611], [7.553, 0.266, 5.301], [1.227, 6.458, 8.424], [9.268, 6.482, 8.139], [3.884, 8.695, 6.174], [3.502, 3.158, 6.459], [0.261, 5.228, 0.122], [9.665, 0.979, 3.697], [8.123, 6.34, 2.728], [4.935, 0.819, 6.679], [0.961, 2.409, 0.41], [8.013, 3.629, 3.177], [8.81, 8.957, 3.658], [9.502, 10.624, 7.223], [0.825, 9.919, 4.693], [5.912, 8.373, 4.554], [6.975, 1.658, 8.206], [8.457, 5.812, 10.515], [9.116, 2.999, 0.491], [7.099, 4.143, 7.021], [8.152, 0.862, 1.644], [5.919, 0.641, 3.437], [1.097, 8.631, 9.842], [8.667, 2.604, 5.564], [1.359, 1.414, 6.203], [4.229, 9.353, 9.16], [2.028, 3.623, 8.726], [3.326, 4.56, 0.669], [5.044, 5.304, 3.112], [5.866, 3.16, 5.034], [1.422, 8.244, 6.648], [0.778, 7.024, 4.556], [6.639, 3.764, 9.786], [1.917, 3.082, 4.262], [9.228, 8.217, 6.217], [3.911, 9.965, 1.374], [1.963, 10.525, 8.478], [1.521, 0.927, 2.354], [0.19, 1.786, 8.506], [9.624, 8.016, 0.988], [9.173, 3.716, 8.495], [2.453, 4.99, 3.051], [8.705, 0.589, 9.734]], "Zr": [[7.701, 1.623, 3.762], [2.567, 8.367, 8.308], [8.246, 9.548, 0.506], [10.069, 7.655, 2.967], [1.968, 1.018, 4.366], [0.678, 4.73, 4.202], [5.267, 7.155, 6.318], [1.92, 9.516, 1.017], [2.225, 3.11, 1.9], [8.861, 1.954, 7.406], [5.125, 8.646, 0.318], [4.058, 4.018, 4.394], [9.062, 4.795, 1.644], [2.905, 5.125, 7.526]]}}, "run_times": ["melt and quench on the learned potential PET-MAD-S 1.6, 6 runs (99 to 102 atoms): 3,828 to 8,744 s each on 4 vCPUs (AMD EPYC, Intel Xeon).", "r²SCAN+rVV10 relaxation in VASP, 6 runs (99 to 102 atoms): 273 to 552 s each on 16 vCPUs (AMD EPYC, Intel Xeon).", "r²SCAN response to a field in VASP, 4 runs (99 to 102 atoms): 1,158 to 2,438 s each on 16 vCPUs (AMD EPYC, Intel Xeon).", "r²SCAN+rVV10 force constants in VASP, 4 runs (99 to 102 atoms): 473 to 566 s each on 16 vCPUs (AMD EPYC, Intel Xeon).", "r²SCAN+rVV10 elastic constants in VASP, 5 runs (99 to 102 atoms): 878 to 1,605 s each on 16 vCPUs (AMD EPYC, Intel Xeon).", "HSE06 levels in VASP, 4 runs (99 to 102 atoms): 222 to 438 s each on 16 vCPUs (AMD EPYC).", "r²SCAN optical spectrum in VASP, 4 runs (99 to 102 atoms): 551 to 805 s each on 16 vCPUs (AMD EPYC, Intel Xeon).", "r²SCAN+rVV10 elastic constants in VASP, with no result: 1,509 s on 16 vCPUs (AMD EPYC)."]}